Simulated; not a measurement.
{"about": "The threshold displacement energy is the least kinetic energy that one atom of a crystal has to be given for a defect to be left behind. It decides which ions and electrons damage the crystal in plasma etching, ion implantation and electron microscopy, and it depends strongly on the direction of the kick.", "case": "N, bonded to 3 Si, in Si2N2O (sinoite structure), kicked in one direction (random direction 5, along [0.24 −0.08 −1], 35° from pointing at a bonded neighbour)", "series": ["Displacing N, bonded to 3 Si, in Si2N2O (sinoite structure), as the kick's direction (indexed in axes of about 8.9, 5.5 and 4.8 Å) changes", "Displacing an atom X, bonded to 3 A, in crystals A2X2Z of the sinoite structure, with the kick's direction fixed (random direction 5, along [0.24 −0.08 −1], 35° from pointing at a bonded neighbour), as the crystal changes"], "method": "Born–Oppenheimer molecular dynamics in r²SCAN, in VASP (plane waves to 400 eV, the PAW files Si_GW, N_GW_new, O_GW_new, the Γ point alone, no spin, and Gaussian smearing of 0.1 eV), in a cell of 200 atoms at the lattice constants of r²SCAN. One atom of the relaxed crystal is given the kick, and our own velocity Verlet integrator moves the atoms on VASP's forces. Friction on the half of the atoms that lie farthest from the kick stands in for the rest of the crystal. A trajectory ends once every atom is back on a site of its own element, though not necessarily its first one, or once the damage has stopped changing. What is left is then relaxed, and counts as damage if an atom is still out of place and the cell lies over 0.5 eV above the perfect one. The kick is raised in strides of 20%, or more while no atom gets far, and the first stride that leaves damage is halved. Where an atom first went over 1.8 bonds and came back, at under two thirds of the threshold, the kicks 9.5% on either side are tried too.", "limits": "The nuclei are classical and start at rest, with no thermal or zero-point motion, which would blur the threshold. The electrons stay in their lowest state without spin, so excited states and doping play no part. The cell as a whole is neutral, though a vacancy and an interstitial in it can take opposite charges. Damage counts as lasting if it's still there at the end, however small the barrier to its healing, so much of it may not survive at room temperature. A stronger kick doesn't always leave more damage, and a narrow window of damage can be missed between the kicks that were tried, or below them.", "tests_of_the_method": "The cell's size, the friction and the rules for ending a trajectory were tested without DFT, on 180 thresholds in eight classical models of Si, diamond, SiC, GaN, CdTe, quartz and MgO, against longer runs in cells of about 4,000 atoms with no friction, and with the damage relaxed in both. Of the thresholds for any damage, 60% were the same and 86% within 20%, but 8% differed by over a factor of 1.5, and those for a vacancy and an interstitial did about as well. In the same models a search in steps of 9.5% found a lower window of damage in a tenth of the cases, a median 30% lower. The PAW files' errors at short range are from two free atoms' energy in r²SCAN, in VASP at 400 eV, less that with all electrons, in PySCF. Of 24 relaxed vacancy–interstitial pairs that were drawn at random (in Al2O3, AlN, GaAs, Ge, MgO, Si3N4, SiC, SiGe, SiO2), and run for 0.5 ps at about 250 K, 24 lasted. ", "lab_check": "In oxides this method missed its check against measurements. It sets r²SCAN's least threshold for a vacancy and an interstitial, over 10 to 16 directions, against one study's least threshold for each atom, as measured by irradiation with electrons: Al in Al2O3, 16.4 against 18 eV (−9%, Radiation Effects 74, 181 (1983)); O in Al2O3, 21.6 against 76 eV (−72%, Radiation Effects 74, 181 (1983)); O in MgO, 19.7 against 49 eV (−60%, J. Chem. Phys. 90, 807 (1989)). Other measurements for O in Al2O3 run from 40 to 90 eV. The median error is 60%, against a pass mark of 25%. Of the 3 pairs whose measured values differ by a factor of 1.5 or more, 3 are in the right order, against a mark of 80%, and the error in their log ratios is 81% of those ratios' size, against a mark of 50%. That is 3 of the 6 atoms that were planned, and the rest were left out for their cost and their little use in chips. Our damage may be among any element and has to last only a picosecond or less, whereas a measurement is put down to one element, and sees only defects that last far longer. The cause of the miss isn't known. These lowest pairs were each run for 0.5 ps at about 280 K and at 890 K. That of O in Al2O3 healed in one of its two runs, but the next lowest, at 23.7 eV, lasted, as did the other two.", "crystal_in_r²SCAN": {"name": "Si2N2O (sinoite structure)", "axes_in_which_directions_are_indexed_Å": {"a": [8.882, 0.0, 0.0], "b": [0.0, 5.493, 0.0], "c": [0.0, 0.0, 4.853]}, "volume_per_atom_Å³": 11.84, "masses_Da": {"Si": 28.08, "N": 14.01, "O": 16.0}, "shortest_distance_between_the_supercell's_images_Å": 14.3, "the_struck_atom's_bonds_Å": {"Si": [1.72, 1.72, 1.73]}, "the_struck_atom's_Bader_charge": -2.3, "mean_Bader_charges": {"Si": 3.12, "N": -2.3, "O": -1.63}}, "direction": {"name": "random direction 5, along [0.24 −0.08 −1], 35° from pointing at a bonded neighbour", "unit_vector": [0.398, -0.082, -0.914], "atoms_near_its_line": [{"element": "Si", "ahead_Å": 1.4, "aside_Å": 1.0}, {"element": "N", "ahead_Å": 2.56, "aside_Å": 1.25}, {"element": "Si", "ahead_Å": 4.22, "aside_Å": 1.18}]}, "threshold_displacement_energy_in_r²SCAN": {"for_any_lasting_damage": {"eV": 19.7, "between_eV": [18.8, 20.6]}, "for_a_vacancy_and_an_interstitial": {"eV": 23.7, "between_eV": [22.6, 24.8]}, "about": "Each is the middle of the two kicks that it lies between. The second needs an empty site: one that is left over when as many sites as possible are each given an atom of their own, within 0.8 of their shortest bond, or 0.65 for an atom of another element that has a nearer site. In this open network, an atom with up to four neighbours also fills its first site while it keeps half of them, and has no bond to its own element. And a left-over site with up to four neighbours counts as empty only if the changes in all the atoms' coordination numbers, taken without sign and with 2 more for each bond between anions, add up to more than its own number of neighbours. Otherwise the network is taken to have only switched bonds. The second is usually sought up to three times the first, or 153 eV. The first also counts switched bonds and swapped atoms, if they cost over 0.5 eV. Either counts damage among any of the crystal's elements, and not only the struck one."}, "kicks_tried_in_r²SCAN": [{"kick_eV": 11.9, "outcome": "no damage: the crystal healed", "farthest_move_of_the_struck_atom_Å": 1.33, "most_kinetic_energy_of_another_atom_eV": 2.2, "fs": 90, "steps": 52, "drift_in_energy_as_percent_of_the_kick": 1.6}, {"kick_eV": 14.3, "outcome": "no damage: the crystal healed", "farthest_move_of_the_struck_atom_Å": 1.54, "most_kinetic_energy_of_another_atom_eV": 2.5, "fs": 98, "steps": 58, "drift_in_energy_as_percent_of_the_kick": 1.1}, {"kick_eV": 17.2, "outcome": "no damage: the crystal healed", "farthest_move_of_the_struck_atom_Å": 1.84, "most_kinetic_energy_of_another_atom_eV": 3.0, "fs": 99, "steps": 57, "drift_in_energy_as_percent_of_the_kick": 1.6}, {"kick_eV": 18.8, "outcome": "no damage: the crystal healed", "farthest_move_of_the_struck_atom_Å": 2.58, "most_kinetic_energy_of_another_atom_eV": 3.2, "fs": 186, "steps": 82, "drift_in_energy_as_percent_of_the_kick": 0.5}, {"kick_eV": 20.6, "outcome": "damage with no empty site (atoms on another element's site: 1 N and 1 O)", "farthest_move_of_the_struck_atom_Å": 3.01, "most_kinetic_energy_of_another_atom_eV": 3.4, "stored_energy_eV": 2.23, "fs": 384, "steps": 134, "drift_in_energy_as_percent_of_the_kick": 0.7}, {"kick_eV": 22.6, "outcome": "damage with no empty site (atoms on another element's site: 1 N and 1 O)", "farthest_move_of_the_struck_atom_Å": 3.23, "most_kinetic_energy_of_another_atom_eV": 3.7, "stored_energy_eV": 2.23, "fs": 357, "steps": 139, "drift_in_energy_as_percent_of_the_kick": 0.2}, {"kick_eV": 24.8, "outcome": "damage (empty sites: 1 N; atoms between sites or sharing one: 1 N)", "farthest_move_of_the_struck_atom_Å": 4.46, "most_kinetic_energy_of_another_atom_eV": 3.9, "stored_energy_eV": 10.51, "fs": 357, "steps": 138, "drift_in_energy_as_percent_of_the_kick": 0.2}], "course_of_the_weakest_damaging_kick_in_r²SCAN": {"kick_eV": 20.6, "columns": ["fs", "the struck atom's distance from its site, Å", "its kinetic energy, eV", "the cell's potential energy, eV"], "rows": [[2.67, 0.44, 16.98, 3.56], [4.02, 0.63, 13.02, 7.17], [5.46, 0.8, 10.21, 8.82], [7.99, 1.05, 9.83, 7.07], [11.83, 1.4, 7.69, 9.3], [17.1, 1.78, 3.84, 13.27], [26.07, 2.2, 2.29, 14.13], [40.03, 2.66, 1.15, 16.06], [60.18, 2.72, 0.19, 16.96], [88.25, 2.62, 0.41, 16.17], [130.13, 2.53, 0.12, 14.66], [194.57, 2.4, 0.14, 13.55], [292.48, 2.91, 0.02, 12.19]], "highest_potential_energy": {"eV": 17.17, "as_percent_of_the_kick": 83, "fs": 56.7, "the_struck_atom's_distance_from_its_site_Å": 2.74}, "most_kinetic_energy_of_another_atom": {"element": "Si", "eV": 3.41, "fs": 8.9}, "closest_approaches_Å": {"N–N": 2.12, "N–O": 1.4, "N–Si": 1.29, "O–O": 2.44, "O–Si": 1.48, "Si–Si": 2.39}, "error_of_the_PAW_files_for_two_free_atoms_that_close_as_percent_of_the_kick": {"N–O": 0.2, "N–Si": 0.1, "O–Si": 0.3}}, "what_it_leaves_in_r²SCAN": {"kick_eV": 20.6, "the_struck_atom_ends": "on a site of O, 2.6 Å from its start", "empty_sites": [], "atoms_out_of_place": 2, "those_atoms": [{"atom": "another O (number 9)", "moved_Å": 2.77, "nearest_site": "N", "from_that_site_Å": 0.06, "neighbours_Å": [["Si", 1.73], ["Si", 1.75], ["Si", 1.87]]}, {"atom": "the struck N (number 4)", "moved_Å": 2.63, "nearest_site": "O", "from_that_site_Å": 0.23, "neighbours_Å": [["Si", 1.6], ["Si", 1.64]]}], "atoms_that_took_a_like_atom's_site": 0, "stored_energy_eV": 2.23, "stored_as_percent_of_the_kick": 11}, "what_the_weakest_kick_that_empties_a_site_leaves_in_r²SCAN": {"kick_eV": 24.8, "the_struck_atom_ends": "between sites, 4.1 Å from its start", "empty_sites": [{"element": "N", "from_the_struck_atom's_site_Å": 0.0}], "atoms_out_of_place": 1, "those_atoms": [{"atom": "the struck N (number 4)", "moved_Å": 4.05, "nearest_site": "N", "from_that_site_Å": 1.25, "from_the_nearest_empty_site_or_its_periodic_image_Å": 4.05, "neighbours_Å": [["N", 1.64], ["Si", 1.82], ["Si", 1.86]]}], "atoms_that_took_a_like_atom's_site": 0, "stored_energy_eV": 10.51, "stored_as_percent_of_the_kick": 42}, "energies_by_method": {"about": "Single points in VASP, without spin, on the r²SCAN structures from the kick of 20.6 eV, each less the perfect cell's energy in the same method. They show how far the methods agree on the energies behind the threshold, and aren't thresholds themselves.", "potential_energy_of_its_highest_frame": {"r²SCAN": {"eV": 17.17}, "PBEsol": {"eV": 15.91, "percent_over_r²SCAN": -7.4}, "RPBE": {"eV": 15.91, "percent_over_r²SCAN": -7.3}, "HSE06": {"eV": 17.26, "percent_over_r²SCAN": 0.5}, "with_other_settings": {"r²SCAN on four k-points": {"eV": 17.17, "percent_over_r²SCAN": 0.0}, "r²SCAN at 900 eV, with the PAW files Si_GW, N_h_GW, O_h_GW": {"eV": 17.15, "percent_over_r²SCAN": -0.1}}, "the_methods_agree_on_its_sign": true}, "energy_stored_in_the_relaxed_damage": {"r²SCAN": {"eV": 2.23}, "PBEsol": {"eV": 2.17, "percent_over_r²SCAN": -3.0}, "RPBE": {"eV": 2.11, "percent_over_r²SCAN": -5.6}, "HSE06": {"eV": 2.34, "percent_over_r²SCAN": 4.9}, "with_other_settings": {"r²SCAN on four k-points": {"eV": 2.23, "percent_over_r²SCAN": 0.0}, "r²SCAN at 900 eV, with the PAW files Si_GW, N_h_GW, O_h_GW": {"eV": 2.26, "percent_over_r²SCAN": 1.3}}, "the_methods_agree_on_its_sign": true}, "spin": "In r²SCAN, a start from parallel moments on the atoms around the damage finds no lower state with spin."}, "projectiles_from_r²SCAN's_threshold_for_any_damage": {"about": "The least energy with which each could hand a free atom of this element 19.7 eV, in one head-on collision. These aren't a real ion's thresholds: it loses energy on its way in and pushes on several atoms at once, but in a compound can hand on more by way of another element's atom.", "ions_eV": {"H": 78.6, "He": 28.5, "B": 20.0, "F": 20.2, "Ar": 25.6, "As": 37.1, "Xe": 56.5}, "electron_keV": 113.0}, "repeats": [{"method": "r²SCAN, with the damage watched for three times the usual time", "about": "Its search began at the main one's two deciding kicks, and has the same steps of 9.5%, so a smaller change may not show. Even two runs of one kick with the same settings can end differently, as tiny differences grow, so a change needn't come from what was altered.", "threshold_for_any_lasting_damage_eV": 19.7, "percent_over_the_main_one": 0, "kicks_that_left_no_damage_eV": [18.8], "kicks_that_left_damage_eV": [20.6]}], "structures": {"about": "Lengths are in Å, positions are Cartesian, and atoms are counted from 0.", "primitive_cell": {"symbols": ["Si", "Si", "Si", "Si", "N", "N", "N", "N", "O", "O"], "cell": [[4.4412, -2.7465, 0.0], [4.4412, 2.7465, 0.0], [0.0, 0.0, 4.8528]], "positions": [[1.5688, -0.8306, 0.0012], [7.3137, 0.8306, 2.4276], [7.3137, -0.8306, 0.0012], [1.5688, 0.8306, 2.4276], [1.9322, -0.6825, 1.6759], [6.9502, 0.6825, 4.1023], [6.9502, -0.6825, 1.6759], [1.9322, 0.6825, 4.1023], [4.4412, 1.5741, 4.5989], [4.4412, -1.5741, 2.1725]]}, "struck_atom_of_the_primitive_cell": 4, "supercell_in_primitive_vectors": [[2, 0, 2], [-2, -1, 1], [2, -2, -2]], "struck_atom_of_the_supercell": {"number": 4, "starts_at": [-6.95, -0.683, 6.529]}, "supercell_after_the_kick_of_20.6_eV": {"symbols": ["Si", "Si", "Si", "Si", "N", "N", "N", "N", "O", "O", "Si", "Si", "Si", "Si", "N", "N", "N", "N", "O", "O", "Si", "Si", "Si", "Si", "N", "N", "N", "N", "O", "O", "Si", "Si", "Si", "Si", "N", "N", "N", "N", "O", "O", "Si", "Si", "Si", "Si", "N", "N", "N", "N", "O", "O", "Si", "Si", "Si", "Si", "N", "N", "N", "N", "O", "O", "Si", "Si", "Si", "Si", "N", "N", "N", "N", "O", "O", "Si", "Si", "Si", "Si", "N", "N", "N", "N", "O", "O", "Si", "Si", "Si", "Si", "N", "N", "N", "N", "O", "O", "Si", "Si", "Si", "Si", "N", "N", "N", "N", "O", "O", "Si", "Si", "Si", "Si", "N", "N", "N", "N", "O", "O", "Si", "Si", "Si", "Si", "N", "N", "N", "N", "O", "O", "Si", "Si", "Si", "Si", "N", "N", "N", "N", "O", "O", "Si", "Si", "Si", "Si", "N", "N", "N", "N", "O", "O", "Si", "Si", "Si", "Si", "N", "N", "N", "N", "O", "O", "Si", "Si", "Si", "Si", "N", "N", "N", "N", "O", "O", "Si", "Si", "Si", "Si", "N", "N", "N", "N", "O", "O", "Si", "Si", "Si", "Si", "N", "N", "N", "N", "O", "O", "Si", "Si", "Si", "Si", "N", "N", "N", "N", "O", "O", "Si", "Si", "Si", "Si", "N", "N", "N", "N", "O", "O"], "cell": [[8.8825, -5.4931, 9.7056], [-13.3237, 2.7465, 4.8528], [0.0, -10.9861, -9.7056]], "positions": [[-7.33, -0.83, 4.82], [-1.53, 0.83, 7.28], [-1.53, -0.83, 4.86], [-7.33, 0.86, 7.29], [-4.44, -1.38, 6.9], [-1.91, 0.69, 8.95], [-1.8, -0.7, 6.54], [-6.95, 0.66, 8.94], [-4.44, 1.55, 9.44], [-7.01, -0.67, 6.52], [-7.31, -6.33, 0.0], [-1.6, -4.66, 2.43], [-1.58, -6.32, 0.0], [-7.31, -4.66, 2.43], [-6.96, -6.18, 1.67], [-1.96, -4.81, 4.11], [-1.95, -6.18, 1.67], [-6.94, -4.8, 4.1], [-4.45, -3.9, 4.6], [-4.45, -7.07, 2.17], [-2.88, -3.57, 0.0], [2.85, -1.93, 2.43], [2.84, -3.57, 0.01], [-2.87, -1.91, 2.44], [-2.53, -3.43, 1.68], [2.53, -2.06, 4.11], [2.46, -3.43, 1.68], [-2.48, -2.06, 4.1], [0.03, -1.18, 4.53], [-0.03, -4.32, 2.18], [-2.88, -3.56, 4.88], [2.87, -1.91, 7.28], [2.87, -3.58, 4.85], [-2.91, -1.85, 7.25], [-2.5, -3.41, 6.53], [2.51, -2.07, 8.96], [2.52, -3.43, 6.53], [-2.5, -2.06, 8.95], [0.01, -1.17, 9.45], [0.01, -4.31, 7.04], [-2.88, -3.56, 9.69], [2.88, -1.91, 12.13], [2.88, -3.58, 9.71], [-2.87, -1.91, 12.12], [-2.52, -3.43, 11.38], [2.51, -2.07, 13.81], [2.52, -3.43, 11.39], [-2.51, -2.06, 13.8], [0.0, -1.19, 14.29], [0.0, -4.31, 11.9], [1.57, -0.82, 0.0], [7.33, 0.82, 2.42], [7.33, -0.83, -0.01], [1.58, 0.84, 2.43], [1.94, -0.68, 1.67], [6.96, 0.67, 4.1], [6.95, -0.71, 1.67], [1.95, 0.69, 4.1], [4.45, 1.56, 4.57], [4.44, -1.65, 2.13], [-2.86, -9.08, -4.85], [2.88, -7.4, -2.42], [2.89, -9.07, -4.85], [-2.86, -7.42, -2.43], [-2.49, -8.93, -3.18], [2.51, -7.56, -0.75], [2.55, -8.92, -3.17], [-2.52, -7.56, -0.75], [-0.01, -6.66, -0.26], [0.03, -9.74, -2.66], [-2.87, -9.08, -0.01], [2.86, -7.41, 2.43], [2.88, -9.07, 0.01], [-2.88, -7.41, 2.43], [-2.51, -8.93, 1.67], [2.5, -7.56, 4.11], [2.5, -8.92, 1.68], [-2.52, -7.56, 4.1], [-0.01, -6.67, 4.59], [0.0, -9.8, 2.18], [-2.87, -9.07, 4.85], [2.87, -7.41, 7.28], [2.87, -9.07, 4.85], [-2.87, -7.4, 7.28], [-2.51, -8.92, 6.53], [2.51, -7.56, 8.96], [2.52, -8.93, 6.53], [-2.51, -7.56, 8.96], [0.0, -6.67, 9.45], [0.01, -9.81, 7.03], [1.57, -6.32, -4.85], [7.32, -4.66, -2.42], [7.32, -6.33, -4.85], [1.57, -4.66, -2.43], [1.93, -6.18, -3.18], [6.93, -4.8, -0.74], [6.96, -6.17, -3.17], [1.93, -4.82, -0.75], [4.43, -3.91, -0.17], [4.45, -7.03, -2.66], [1.56, -6.33, 0.0], [7.44, -4.69, 2.45], [7.31, -6.31, 0.02], [1.54, -4.67, 2.44], [1.91, -6.18, 1.68], [6.92, -4.82, 4.09], [6.89, -6.14, 1.67], [1.92, -4.81, 4.11], [4.43, -3.93, 4.57], [4.42, -7.07, 2.18], [1.55, -6.33, 4.86], [7.31, -4.66, 7.28], [7.31, -6.33, 4.85], [1.57, -4.66, 7.29], [1.92, -6.18, 6.53], [6.95, -4.81, 8.95], [6.95, -6.17, 6.53], [1.94, -4.81, 8.96], [4.44, -3.92, 9.45], [4.44, -7.05, 7.03], [1.56, -6.32, 9.71], [7.32, -4.66, 12.13], [7.31, -6.32, 9.71], [1.57, -4.66, 12.13], [1.93, -6.18, 11.39], [6.97, -4.81, 13.81], [6.95, -6.17, 11.38], [1.93, -4.81, 13.82], [4.45, -3.92, 14.29], [4.44, -7.04, 11.91], [6.0, -3.6, 4.85], [11.75, -1.92, 7.28], [11.76, -3.58, 4.84], [6.01, -1.92, 7.28], [6.36, -3.43, 6.52], [11.39, -2.06, 8.95], [11.4, -3.43, 6.52], [6.37, -2.06, 8.95], [8.88, -1.18, 9.45], [8.88, -4.3, 7.03], [1.58, -11.81, -4.86], [7.31, -10.16, -2.43], [7.33, -11.83, -4.86], [1.59, -10.14, -2.42], [1.93, -11.67, -3.18], [6.95, -10.31, -0.75], [6.95, -11.68, -3.19], [1.95, -10.31, -0.75], [4.45, -9.4, -0.25], [4.44, -12.54, -2.67], [1.57, -11.82, 0.0], [7.32, -10.15, 2.43], [7.31, -11.82, 0.0], [1.56, -10.16, 2.43], [1.93, -11.67, 1.68], [6.96, -10.3, 4.1], [6.95, -11.66, 1.68], [1.93, -10.31, 4.11], [4.44, -9.43, 4.58], [4.45, -12.55, 2.18], [1.57, -11.82, 4.85], [7.31, -10.15, 7.28], [7.32, -11.82, 4.85], [1.58, -10.16, 7.28], [1.93, -11.68, 6.53], [6.95, -10.3, 8.96], [6.96, -11.67, 6.53], [1.94, -10.31, 8.96], [4.44, -9.42, 9.43], [4.45, -12.59, 7.0], [6.02, -9.06, 0.0], [11.75, -7.39, 2.43], [11.74, -9.06, 0.0], [5.99, -7.4, 2.43], [6.38, -8.91, 1.68], [11.39, -7.55, 4.1], [11.4, -8.92, 1.68], [6.36, -7.56, 4.1], [8.87, -6.67, 4.59], [8.89, -9.81, 2.18], [6.0, -9.07, 4.85], [11.74, -7.41, 7.28], [11.75, -9.06, 4.85], [6.01, -7.41, 7.28], [6.36, -8.92, 6.53], [11.39, -7.56, 8.96], [11.4, -8.92, 6.53], [6.37, -7.56, 8.95], [8.88, -6.67, 9.45], [8.88, -9.8, 7.03], [6.01, -14.56, 0.0], [11.76, -12.9, 2.43], [11.76, -14.56, -0.01], [6.02, -12.9, 2.43], [6.38, -14.41, 1.68], [11.41, -13.05, 4.1], [11.4, -14.41, 1.67], [6.38, -13.05, 4.1], [8.89, -12.17, 4.59], [8.89, -15.3, 2.17]]}}, "run_times": ["r²SCAN relaxation of the crystal's own cell in VASP (10 atoms): 422 s on 16 vCPUs (Intel Xeon).", "r²SCAN relaxation in VASP (200 atoms): 617 s on 32 vCPUs (Intel Xeon).", "a leg of a r²SCAN trajectory in VASP, 26 runs (200 atoms): 414 to 3,965 s each on 32 vCPUs (AMD EPYC, Intel Xeon).", "r²SCAN relaxation after a trajectory, in VASP, 5 runs (200 atoms): 469 to 5,444 s each on 32 vCPUs (AMD EPYC, Intel Xeon).", "single points in VASP (r²SCAN, PBEsol, RPBE), 3 runs (200 atoms): 280 to 349 s each on 32 vCPUs (AMD EPYC, Intel Xeon).", "single point in VASP (r²SCAN), 7 runs (200 atoms): 298 to 899 s each on 32 vCPUs (AMD EPYC, Intel Xeon).", "single points in VASP (r²SCAN, HSE06), 3 runs (200 atoms): 1,432 to 1,609 s each on 32 vCPUs (AMD EPYC).", "r²SCAN single point in VASP, with Bader's charges by critic2 (200 atoms): 233 s on 32 vCPUs (AMD EPYC)."]}